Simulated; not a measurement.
{"formula": "CsCaCl3", "space_group": "Pm-3m", "property": "electric field gradients and quadrupole couplings", "method": {"name": "r²SCAN+rVV10", "program": "dft", "known_error": "In our tests on 74 crystals, 83 quadrupole couplings of various elements lay typically 10% from the measured ones, and within 25% four times in five, though small ones can be far off."}, "notes": ["The gradients are for atoms at rest. Vzz is the tensor's principal value of largest size. A coupling is the size of eQVzz/h, for the isotope's tabulated quadrupole moment Q (Stone, IAEA, INDC(NDS)-0833, 2021).", "The remaining notes are on the crystal's structure and ground state.", "The gap of a halide in r²SCAN+rVV10 is typically 25 to 35% too narrow, by our tests."], "values": {"sites": {"Cs": {"Vzz_1e21_V_per_m2": 0.0}, "Ca": {"Vzz_1e21_V_per_m2": 0.0}, "Cl": {"Vzz_1e21_V_per_m2": 3.09, "asymmetry": 0.0, "Vzz_axis": "along ⟨100⟩ (towards a neighbouring Ca)", "isotope": "35Cl", "quadrupole_coupling_size_MHz": 6.11, "highest_NQR_line_MHz": 3.05}}}, "structure": {"cell": {"a": 5.367}, "sites": [["Cs", "1a", 0, 0, 0], ["Ca", "1b", 0.5, 0.5, 0.5], ["Cl", "3c", 0, 0.5, 0.5]], "relaxed_in": "r²SCAN+rVV10", "starting_structure": "a calculated one from the Materials Project"}, "ground_state": {"method": "r²SCAN+rVV10", "program": "dft", "energy_above_hull_meV_per_atom": 0, "magnetic_order": "none"}, "notes_on_the_results": {"notes": ["Among the atoms of Cl, Vzz lies along 3 different directions.", "By Löwdin's projections, Cl's p orbital along the axis of Vzz holds 1.81 electrons, and the two across it 1.86 each on average. These counts move charge from anions to cations, so they compare only between sites with like neighbours, and to about 0.03 electron. In our tests an imbalance of under 0.2 electron followed the gradient poorly."]}, "run_times": {"this_property": ["r²SCAN+rVV10 single point with electric field gradients (5 atoms, 256 k-points): 6 s on 4 vCPUs (Intel Xeon).", "r²SCAN+rVV10 single point (5 atoms, 256 k-points): 6 s on 4 vCPUs (Intel Xeon).", "Together these used 48 vCPU-seconds."]}}